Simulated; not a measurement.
{"formula": "Ba3ZrV2O9", "space_group": "C2", "property": "band gap and magnetic moments under pressure", "method": {"name": "r²SCAN+U (U = 1 eV on V), from cells of slightly less and more volume with the shape and atoms relaxed, at 0 K", "program": "dft", "known_error": "In our tests of r²SCAN on nine mostly stiff crystals without moments, the gap's dE/d ln V was on average 1.0 eV from the measured one and its dE/dP 7 meV per GPa, though a soft crystal's error per GPa can be many times that, and those tests say nothing of a magnet's slopes."}, "notes": ["The remaining notes are on the crystal's structure and ground state.", "r²SCAN+U can choose the wrong magnetic order, or give one to a crystal that really has none.", "A U can give moments to a compound with one d electron that really has none, as it does the metal SrVO₃, and VO₂, whose ions really pair.", "With a U, an order of the d orbitals can distort a crystal far more than it really does."], "caution": "Some of these results are doubtful; see the notes after them.", "structure": {"cell": {"a": 9.952, "b": 5.704, "c": 7.016, "beta": 90.56}, "sites": [["Ba", "2a", 0, 0, 0], ["Ba", "4c", 0.1667, 0.4995, 0.3278], ["Zr", "2b", 0, 0.9982, 0.5], ["V", "4c", 0.1635, 0.4904, 0.8353], ["O", "2a", 0, 0.507, 0], ["O", "4c", 0.0841, 0.2593, 0.6739], ["O", "4c", 0.089, 0.7409, 0.6792], ["O", "4c", 0.1715, 0, 0.3305], ["O", "4c", 0.2459, 0.2852, 0.9919]], "relaxed_in": "r²SCAN+U (U = 1 eV on V)", "starting_structure": "a calculated one from the Alexandria database"}, "values": {"gap_slope_with_pressure_meV_per_GPa": -47.5, "gap_slope_with_log_volume_eV": 6.06, "least_direct_gap_slope_with_log_volume_eV": null, "log_moment_slope_with_log_volume": 0.69, "hydrostatic_bulk_modulus_GPa": 127}, "ground_state": {"method": "r²SCAN+U", "program": "dft", "energy_above_hull_meV_per_atom": 45, "band_gap_eV": 1.12, "magnetic_order": "antiferromagnetic"}, "notes_on_the_results": {"notes": ["With 2% less and more volume (steps of 0.02 in ln V), and the shape and atoms relaxed, in the same magnetic order, the pressure changes by +2.80 and −2.30 GPa, which is a bulk modulus of 127 GPa. Each 1% of volume changes a by 0.30%, b by 0.37% and c by 0.33%, and the angles too.", "The r²SCAN+U gap changes by −115 meV when squeezed and by +127 meV when stretched, so dE/d ln V is 6.06 eV and dE/dP is −47.5 meV per GPa.", "The least direct gap changes by −118 meV when squeezed and by +132 meV when stretched. Those make no single slope. The squeezed side alone gives a dE/d ln V of 5.90 eV and the stretched side 6.58, and neither counts as a result.", "The integral of the spin density's size, which is 0.16 μB per atom, changes by −1.48% when squeezed and by +1.29% when stretched, so d ln m/d ln V is 0.69.", "The remaining notes are on the crystal's structure and ground state.", "The crystal's relaxation began in space group P-3m1 with 15 atoms in the primitive cell, and didn't keep that symmetry.", "The lowest calculated mixture of competing phases rests on the fitted energy of V, with which that metal's compounds are usually off by 0.1 eV for each of its atoms, and seldom by over 0.3. Alloys and other metal-rich compounds of V are left out in r²SCAN+U, and one of them might lower the mixture."]}, "run_times": {"this_property": ["r²SCAN+U relaxation in a fixed cell, 7 runs (30 atoms, 108 k-points, spin-polarised): from 2.1 min (5 steps) to 4.6 min (7 steps) on 16 vCPUs, summing to 23 min.", "r²SCAN+U single point with band energies, 3 runs (30 atoms, 108 k-points, bands at 49 k-points, spin-polarised): 57 to 65 s each on 16 vCPUs (AMD EPYC), summing to 3.1 min.", "Together these used 6.9 vCPU-hours."]}}